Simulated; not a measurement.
{"formula": "AgBi2InS5", "space_group": "Cmc2_1", "property": "point defect", "of": {"defect": "Bi on In's site"}, "method": {"name": "HSE06 supercell at one k-point, with the atoms held where r²SCAN left them after a search in PBEsol, and corrected for its size", "program": "VASP 6.6.1, with our DFT code for the band gap and the permittivities, and pydefect 0.10.1 for the correction"}, "notes": ["Charges from +2 to 0 were calculated, in a supercell of 54 atoms whose images lie 10.6 Å apart. There, at one mean-value k-point, away from Γ, VASP relaxed ten defect structures with PBEsol, and then, with r²SCAN, the best at each charge that the defect held. A relaxation stops, often at its first step in the second functional, once it is predicted to gain under 4 meV more in the first or 8 meV in the second, and that gain is counted. One that runs out of steps may have up to 50 meV left. The size correction (after Kumagai and Oba) uses a static permittivity of 16 to 84 by axis.", "Only the nearest neighbours are listed, so longer bonds may be left out.", "The remaining notes are on the crystal's structure and ground state.", "r²SCAN puts Cu's and Ag's filled d levels too high, so such a compound's gap is typically 0.6 to 1.1 eV too narrow, and can close.", "With spin–orbit coupling a gap in r²SCAN is usually too narrow, so it needn't be nearer the real one than the gap without."], "caution": "Some of these results are doubtful; see the notes after them.", "values": {"host_band_gap_eV": 1.86, "stable_charges": [0], "further_charges_may_be_stable": true, "transition_levels": []}, "structure": {"cell": {"a": 3.923, "b": 17.691, "c": 12.714}, "sites": [["Ag", "4a", 0, 0.0124, 0], ["Bi", "4a", 0, 0.347, 0.2778], ["Bi", "4a", 0, 0.4047, 0.7338], ["In", "4a", 0, 0.2937, 0.9828], ["S", "4a", 0, 0.0033, 0.6972], ["S", "4a", 0, 0.1453, 0.924], ["S", "4a", 0, 0.2064, 0.329], ["S", "4a", 0, 0.2192, 0.6136], ["S", "4a", 0, 0.4347, 0.9328]], "relaxed_in": "r²SCAN", "starting_structure": "a calculated one from the Alexandria database"}, "ground_state": {"method": "r²SCAN", "program": "our DFT code", "energy_above_hull_meV_per_atom": 46, "magnetic_order": "none"}, "notes_on_the_results": {"notes": ["VASP then ran HSE06 on one of the defect's structures and on the perfect cell, with the atoms held. Those are the states that were stable in r²SCAN or might become so, and the hybrid hasn't tested any other charge. The valence-band top is the perfect cell's highest level, moved by r²SCAN's step from its k-point to the true top, and the gap of 1.9 eV is HSE06's by our DFT code. These values leave out spin–orbit coupling, which narrows the ground state's gap by 0.33 eV.", "The defect is neutral at every Fermi level, with no level found in the gap. No positive state was found to be stable in the gap. No negative state was found to be stable in the gap.", "Counting from the valence-band top, the study from r²SCAN's energies, in the same gap, has no level in the gap.", "At a charge of 0, it has 6 S at 2.73 to 2.92 Å, where In had 6 S at 2.57 to 2.77 Å.", "No run was made at a negative charge, since the search stops where PBEsol shows no level of the defect's own for more electrons, so such a state isn't ruled out."], "on_the_method": {"known_error": "This sort of defect wasn't checked systematically, but donors' levels deeper than 0.1 eV were 0.3 eV from measured ones on average, and anion vacancies' 0.5 eV."}}, "run_times": {"this_property": ["Our DFT code, r²SCAN single point (18 atoms, 24 k-points): 15 s on 4 vCPUs (AMD EPYC).", "Our DFT code, HSE06 single point with band energies (18 atoms, 60 k-points, bands at 3 k-points): 4.1 min on 32 vCPUs (Intel Xeon).", "Our DFT code, r²SCAN single point with band energies (18 atoms, 81 k-points, bands at 4 k-points): 27 s on 4 vCPUs (AMD EPYC).", "Our DFT code, r²SCAN DFPT Γ-point phonons, permittivity and Born charges with their ground state (18 atoms, 81 k-points, further k-points of its own for the field's response): 2.9 min on 16 vCPUs (AMD EPYC).", "Our DFT code, r²SCAN DFPT Γ-point phonons with their ground state (18 atoms, 240 k-points): 4.5 min on 16 vCPUs (AMD EPYC).", "pydefect, finite-size charge corrections, 5 runs: 2 to 3 s each on 4 vCPUs (AMD EPYC), summing to 14 s.", "Its runs, timed or not, include those on the perfect crystal, and the semilocal search for the defect's structures."]}}